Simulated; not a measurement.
{"formula": "Ca3Nb4O12F2", "space_group": "R-3m", "property": "phonon spectrum", "method": {"name": "harmonic phonons by finite displacements in r²SCAN", "program": "Our DFT code for the forces and phonopy 4.13 for the interpolation, with our own scripts for the force constants and sums", "known_error": "In our tests of r²SCAN, 11 of 136 crystals with a measured structure had an imaginary mode, and in 7 crystals whose lowest mode was at 20i to 73i cm⁻¹, VASP's lay within 9 cm⁻¹ of it."}, "notes": ["The force constants are from frozen waves at 4 distinct wavevectors, on a superlattice that is at least 14 Å across.", "The LO–TO splitting is from Born charges and ε∞ found by perturbation theory in our DFT code with r²SCAN.", "The zone's boundary is listed only where a wave doubles the cell.", "The dispersion's lines are in the reciprocal axes of the conventional cell, and run from Γ up to the wave that doubles the primitive cell. A point with * is interpolated, which is least sure for the lowest branches, and can make a real mode imaginary. At ζ = 0 the longitudinal modes have their shift for that direction.", "A negative frequency is an imaginary one.", "Wavevectors q are in the reciprocal axes of the conventional cell.", "The remaining notes are on the crystal's structure and ground state.", "In a wide-gap oxide of Ti, V, Nb, Ta, Mo or W, the gap in r²SCAN is typically 0 to 15% below the measured edge of absorption, by our tests."], "caution": "Some of these results are doubtful; see the notes after them.", "structure": {"cell": {"a": 7.425, "c": 17.81}, "sites": [["Ca", "9d", 0.5, 0, 0.5], ["Nb", "3b", 0, 0, 0.5], ["Nb", "9e", 0.5, 0, 0], ["O", "18h", 0.1234, 0.8766, 0.6913], ["O", "18h", 0.1304, 0.8696, 0.4417], ["F", "6c", 0, 0, 0.1379]], "relaxed_in": "r²SCAN", "starting_structure": "a calculated one from the Materials Project"}, "values": {"has_imaginary_modes": true, "most_imaginary_frequency_cm-1": -124, "most_imaginary_at": "Γ", "highest_frequency_cm-1": 895, "optical_frequencies_at_gamma_cm-1": [-124, -124, -108, -48, -33, -33, 60, 60, 69, 93, 98, 98, 133, 133, 158, 159, 159, 192, 211, 211, 220, 220, 222, 222, 234, 234, 268, 295, 295, 295, 330, 330, 332, 356, 356, 359, 359, 361, 383, 388, 388, 408, 442, 457, 457, 473, 473, 486, 499, 519, 519, 539, 572, 579, 579, 605, 605, 871, 871, 880], "frequencies_at_zone_boundary_cm-1": {"q = (0, 1/2, 1)": [-112, -17, 43, 64, 74, 74, 83, 91, 93, 124, 137, 139, 142, 143, 154, 160, 160, 162, 171, 183, 189, 224, 228, 232, 234, 258, 269, 269, 272, 281, 288, 290, 301, 322, 336, 343, 365, 367, 373, 377, 380, 391, 392, 395, 400, 431, 433, 438, 450, 455, 455, 522, 535, 535, 553, 599, 601, 606, 612, 835, 840, 878, 885], "q = (0, 0, 3/2)": [-111, -104, -104, 67, 74, 74, 86, 86, 101, 109, 112, 112, 131, 131, 133, 133, 159, 159, 161, 168, 181, 181, 191, 216, 235, 235, 278, 278, 285, 294, 294, 294, 317, 328, 344, 344, 360, 360, 365, 379, 379, 387, 387, 407, 413, 413, 438, 441, 441, 461, 479, 499, 499, 541, 572, 599, 599, 610, 610, 784, 874, 874, 881], "q = (1/2, 0, 1/2)": [-109, -30, -18, 50, 70, 71, 84, 93, 98, 109, 121, 125, 127, 129, 144, 146, 158, 163, 168, 174, 177, 204, 230, 238, 240, 251, 257, 273, 275, 275, 282, 283, 287, 300, 328, 349, 355, 371, 377, 386, 388, 389, 390, 407, 409, 416, 421, 435, 435, 484, 504, 516, 526, 541, 559, 585, 598, 604, 610, 793, 872, 874, 882]}, "dispersion_cm-1": {"(ζ, 0, 0)": {"ζ = 0": [-124, -108, -55, -48, -33, 0, 0, 0, 57, 60, 69, 85, 93, 98, 132, 133, 155, 158, 159, 192, 211, 211, 220, 220, 222, 222, 234, 234, 268, 268, 295, 295, 295, 330, 330, 332, 356, 356, 359, 361, 383, 387, 388, 408, 442, 457, 457, 471, 473, 486, 499, 501, 519, 539, 572, 575, 579, 605, 605, 789, 871, 871, 880], "ζ = 3/4*": [-108, 10, 52, 67, 77, 80, 84, 96, 103, 106, 115, 117, 122, 127, 145, 151, 154, 163, 166, 176, 181, 190, 205, 209, 241, 250, 257, 274, 278, 290, 291, 298, 299, 318, 329, 349, 356, 359, 365, 377, 384, 387, 388, 401, 408, 416, 424, 450, 468, 473, 487, 500, 507, 539, 569, 591, 596, 609, 611, 795, 859, 874, 891], "ζ = 3/2": [-112, -17, 43, 64, 74, 74, 83, 91, 93, 124, 137, 139, 142, 143, 154, 160, 160, 162, 171, 183, 189, 224, 228, 232, 234, 258, 269, 269, 272, 281, 288, 290, 301, 322, 336, 343, 365, 367, 373, 377, 380, 391, 392, 395, 400, 431, 433, 438, 450, 455, 455, 522, 535, 535, 553, 599, 601, 606, 612, 835, 840, 878, 885]}, "(ζ, ζ, 0)": {"ζ = 0": [-124, -108, -55, -48, -33, 0, 0, 0, 57, 60, 69, 85, 93, 98, 132, 133, 155, 158, 159, 192, 211, 211, 220, 220, 222, 222, 234, 234, 268, 268, 295, 295, 295, 330, 330, 332, 356, 356, 359, 361, 383, 387, 388, 408, 442, 457, 457, 471, 473, 486, 499, 501, 519, 539, 572, 575, 579, 605, 605, 789, 871, 871, 880], "ζ = 1/3*": [-11, 38, 55, 68, 86, 89, 95, 105, 116, 122, 129, 132, 135, 138, 140, 149, 155, 166, 177, 183, 187, 225, 232, 232, 249, 254, 256, 261, 268, 276, 278, 286, 299, 303, 318, 351, 362, 371, 377, 383, 387, 389, 392, 395, 401, 411, 420, 449, 458, 462, 472, 526, 531, 543, 546, 591, 599, 608, 611, 809, 846, 882, 891], "ζ = 1/2": [-112, -17, 43, 64, 74, 74, 83, 91, 93, 124, 137, 139, 142, 143, 154, 160, 160, 162, 171, 183, 189, 224, 228, 232, 234, 258, 269, 269, 272, 281, 288, 290, 301, 322, 336, 343, 365, 367, 373, 377, 380, 391, 392, 395, 400, 431, 433, 438, 450, 455, 455, 522, 535, 535, 553, 599, 601, 606, 612, 835, 840, 878, 885]}, "(0, 0, ζ)": {"ζ = 0": [-124, -124, -108, -33, -33, 0, 0, 0, 60, 60, 69, 85, 98, 98, 133, 133, 156, 159, 159, 192, 211, 211, 220, 220, 222, 222, 234, 234, 247, 287, 295, 295, 295, 330, 330, 332, 356, 356, 359, 359, 369, 388, 388, 408, 442, 457, 457, 473, 473, 486, 499, 512, 519, 519, 572, 579, 579, 605, 605, 776, 871, 871, 880], "ζ = 3/4*": [-110, -110, -109, 54, 54, 68, 70, 70, 89, 92, 92, 109, 115, 115, 144, 144, 148, 152, 152, 161, 180, 180, 191, 223, 223, 236, 275, 275, 275, 280, 289, 289, 309, 334, 335, 335, 355, 355, 361, 361, 364, 388, 388, 405, 434, 434, 445, 473, 475, 475, 482, 501, 501, 531, 572, 588, 588, 609, 609, 780, 873, 873, 880], "ζ = 3/2": [-111, -104, -104, 67, 74, 74, 86, 86, 101, 109, 112, 112, 131, 131, 133, 133, 159, 159, 161, 168, 181, 181, 191, 216, 235, 235, 278, 278, 285, 294, 294, 294, 317, 328, 344, 344, 360, 360, 365, 379, 379, 387, 387, 407, 413, 413, 438, 441, 441, 461, 479, 499, 499, 541, 572, 599, 599, 610, 610, 784, 874, 874, 881]}}, "density_of_states": {"bin_width_cm-1": 50, "percent_of_modes": [2, 9, 11, 9, 7, 11, 6, 12, 7, 5, 5, 4, 4, 0, 0, 1, 1, 4], "percent_imaginary": 2.6}, "mean_frequency_cm-1": null, "zero_point_energy_meV_per_atom": null, "vibrational_entropy_J_per_K_mol_atoms": null, "isochoric_heat_capacity_J_per_K_mol_atoms": null}, "ground_state": {"method": "r²SCAN", "program": "our DFT code", "energy_above_hull_meV_per_atom": 39, "magnetic_order": "none"}, "notes_on_the_results": {"notes": ["There are imaginary modes at 4 of the 4 wavevectors that were calculated. The lowest calculated mode is 124i cm⁻¹ at Γ. It has 61% of its kinetic energy on Nb and 33% on O, and moves the atoms mostly perpendicular to c. So the crystal would distort at 0 K, unless zero-point motion prevents it. Heat can make such a structure stable, which harmonic phonons can't show.", "The optical frequencies at Γ are without the shift of the longitudinal modes, which takes none above the highest.", "The sums over the modes don't count as values, since they need every mode to be real. With every imaginary mode, which is 2.6% of all, taken as a real one of the same size, the sums over the zone give a mean frequency of 327 cm⁻¹, a zero-point energy of 60.7 meV per atom, and at 298 K an entropy of 22.9 and a heat capacity of 19.8 J/(K·mol of atoms). The lowest gap in the spectrum runs from 614 to 776 cm⁻¹.", "The remaining notes are on the crystal's structure and ground state.", "Another structure of this formula, in space group P4_332, lies 17 meV per atom below the crystal."]}, "run_times": {"this_property": ["Our DFT code, r²SCAN single point (21 atoms, 4×4×4 k-mesh): 16 s on 4 vCPUs (AMD EPYC).", "Our DFT code, r²SCAN single point, 65 runs: from 9 s (21 atoms, 4×4×4 k-mesh) to 32 s (42 atoms, 32 k-points) on 16 vCPUs (AMD EPYC), summing to 21 min.", "Our DFT code, r²SCAN DFPT permittivity and Born charges with their ground state (21 atoms, 50 k-points, further k-points of its own for the field's response): 47 s on 4 vCPUs (AMD EPYC 9R45).", "phonopy, phonon spectrum and thermal properties from given force constants (21 atoms): 5 s on 4 vCPUs (AMD EPYC).", "phonopy, phonon density of states from given force constants (21 atoms): 3 s on 4 vCPUs (AMD EPYC).", "phonopy, phonon dispersion from given force constants (21 atoms): 2 s on 4 vCPUs (AMD EPYC).", "Together these used 5.7 vCPU-hours."]}}